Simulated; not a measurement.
{"formula": "AgPdIO6", "space_group": "P-31c", "property": "refractive index and optical absorption", "method": {"name": "r²SCAN by independent particles, moved to HSE06's gap, without excitons, local fields, phonons or spin–orbit coupling", "program": "dft", "known_error": "In our tests on 54 crystals with direct gaps over 1.2 eV, it missed the refractive index measured below the gap by 3% on average, while Abbe numbers were about a quarter too high, and absorption near the edge was often only half the measured."}, "notes": ["If p, d or f levels of I form a band edge, spin–orbit coupling mixes them, which can brighten a weak or forbidden transition, though not one that parity forbids.", "The onsets share the error of HSE06's gap. We have no test on such crystals, and in our tests on nine compounds of Pd, Pt or Ir without moments, none an oxide, fluoride or chloride, HSE06 missed the measured gap by 0.3 eV on average, either way.", "Coordinates of k are in the reciprocal axes of the conventional cell.", "The remaining notes are on the crystal's structure and ground state.", "r²SCAN puts Cu's and Ag's filled d levels too high, so such a compound's gap is typically 0.8 to 1.5 eV too narrow, and can close."], "values": {"refractive_index_at_long_wavelengths": 2.73, "electronic_permittivity": 7.43, "refractive_index_at_589_nm": 4.04, "refractive_index_at_589_nm_by_polarisation": {"across c": 4.12, "along c": 3.87}, "birefringence_at_long_wavelengths": 0.241, "birefringence_at_589_nm": 0.255, "abbe_number": null, "onset_of_direct_absorption_at_1_per_μm_eV": 2.12, "onset_above_band_gap_eV": 0.17, "onset_of_direct_absorption_at_10_per_μm_eV": 2.15, "direct_absorption_at_589_nm_per_μm": 0, "efficiency_of_an_ideal_solar_cell_0.5_μm_thick_by_direct_absorption_percent": 18.4}, "structure": {"cell": {"a": 5.167, "c": 10.122}, "sites": [["Ag", "2b", 0, 0, 0], ["Pd", "2c", "1/3", "2/3", 0.25], ["I", "2d", "2/3", "1/3", 0.25], ["O", "12i", 0.0144, 0.3729, 0.6445]], "relaxed_in": "r²SCAN", "starting_structure": "a calculated one from the Alexandria database"}, "ground_state": {"method": "r²SCAN", "program": "dft", "energy_above_hull_meV_per_atom": 0, "magnetic_order": "none"}, "notes_on_the_results": {"notes": ["Every transition is moved up by 0.90 eV, which makes the least direct gap 2.12 eV, as in HSE06. The band gap in HSE06 is 1.95 eV, and without phonons nothing is absorbed between the two.", "The transition across r²SCAN's least direct gap, at a point near k = (0.23, 0.23, 0.42), is weak: its Kane energy 2|p|²/m is 0.45 eV, as a mean over polarisations (0.35 across c and 0.64 along c). No transition at that point up to 3.0 eV higher has a mean Kane energy of 1 eV. But absorption is strong just above that gap, so the transition across the least direct gap doesn't describe the edge.", "Up to 9 eV, the mean ε₂, smoothed by 0.1 eV, has 5 peaks, of which the lowest in energy and the most prominent are 13 at 2.6 eV, 5.2 at 3.8 eV, 5.6 at 4.7 eV and 5.1 at 5.9 eV.", "The mean index rises by 0.1325 from 656 to 486 nm, for an Abbe number of 23.2, which doesn't count, since the crystal absorbs at or near those wavelengths.", "Sunlight (AM1.5G) offers 15.7 mA/cm² above the band gap of 1.95 eV, of which a film 500 nm thick on a mirror, with no reflection at its front, absorbs 12.2 by direct transitions. With only the radiative loss of a perfect absorber with that gap, a film's efficiency would be 18.4%."]}, "run_times": {"this_property": ["HSE06 single point with band energies (18 atoms, 75 k-points, bands at 6 k-points): 72 s on 16 vCPUs (Intel Xeon).", "r²SCAN single point with independent-particle optics (18 atoms, 75 k-points, 152 bands, k·p interpolation between the k-points): 60 s on 4 vCPUs (Intel Xeon).", "r²SCAN single point with independent-particle optics (18 atoms, 75 k-points, 1 k-point for the optics, 34 empty bands): 24 s on 4 vCPUs (Intel Xeon).", "Together these used 25 vCPU-minutes."]}}